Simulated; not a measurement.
{"formula": "LaPdAl4", "space_group": "Cmcm", "property": "electric field gradients and quadrupole couplings", "method": {"name": "r²SCAN", "program": "our DFT code", "known_error": "In our tests on 74 crystals, 83 quadrupole couplings of various elements lay typically 10% from the measured ones, and within 25% four times in five, though small ones can be far off."}, "notes": ["The gradients are for atoms at rest. Vzz is the tensor's principal value of largest size. A coupling is the size of eQVzz/h, for the isotope's tabulated quadrupole moment Q (Stone, IAEA, INDC(NDS)-0833, 2021). A site's number counts its element's sites in the structure's order.", "The gradient at Pd is what is left of large parts that cancel. In our repeats of gradients over 0.3 × 10²¹ V/m² that passed our other checks, our DFT code's and VASP's sizes differed by over a quarter at 3 of 36 sites of Pd and 12 of 55 of Pt."], "caution": "Some of these results are doubtful; see the notes after them.", "values": {"sites": {"La": {"Vzz_1e21_V_per_m2": 7.93, "asymmetry": 0.6, "isotope": "139La", "quadrupole_coupling_size_MHz": 39.5, "highest_NQR_line_MHz": 8.15}, "Pd": {"Vzz_1e21_V_per_m2": 1.99, "asymmetry": 0.87, "isotope": "105Pd", "quadrupole_coupling_size_MHz": 31.8, "highest_NQR_line_MHz": 8.58}, "Al1": {"Vzz_1e21_V_per_m2": 1.49, "asymmetry": 0.81, "Vzz_axis": "at 47° to its shortest bond (to Al)", "isotope": "27Al", "quadrupole_coupling_size_MHz": 5.29, "highest_NQR_line_MHz": 1.44}, "Al2": {"Vzz_1e21_V_per_m2": -3.34, "asymmetry": 0.28, "Vzz_axis": "along b (towards a neighbouring Pd)", "isotope": "27Al", "quadrupole_coupling_size_MHz": 11.8, "highest_NQR_line_MHz": 3.49}, "Al3": {"Vzz_1e21_V_per_m2": 2.02, "asymmetry": 0.89, "Vzz_axis": "along b", "isotope": "27Al", "quadrupole_coupling_size_MHz": 7.17, "highest_NQR_line_MHz": 1.93}}}, "structure": {"cell": {"a": 4.286, "b": 16.103, "c": 6.782}, "sites": [["La", "4c", 0, 0.386, 0.25], ["Pd", "4c", 0, 0.7241, 0.25], ["Al", "4a", 0, 0, 0], ["Al", "4c", 0, 0.5744, 0.25], ["Al", "8f", 0, 0.1865, 0.0542]], "relaxed_in": "r²SCAN", "starting_structure": "a calculated one from the Alexandria database"}, "ground_state": {"method": "r²SCAN", "program": "our DFT code", "energy_above_hull_meV_per_atom": 39, "magnetic_order": "none"}, "notes_on_the_results": {"notes": ["By Löwdin's projections, Al1's p orbital along the axis of Vzz holds 0.63 electrons, and the two across it 0.72 each on average; Al2's p orbital along the axis of Vzz holds 0.78 electrons, and the two across it 0.63 each on average; Al3's p orbital along the axis of Vzz holds 0.66 electrons, and the two across it 0.76 each on average. These counts move charge from anions to cations, so they compare only between sites with like neighbours, and to about 0.03 electron. In our tests an imbalance of under 0.2 electron followed the gradient poorly.", "At La and Pd, a coarser mesh of k-points may change the gradient by up to a quarter, or by 0.04 × 10²¹ V/m² where it is small.", "Where the asymmetry is near 1, Vzz's sign and axis say little."]}, "run_times": {"this_property": ["Our DFT code, r²SCAN single point with electric field gradients (12 atoms, 800 k-points): 10 s on 16 vCPUs (AMD EPYC).", "Our DFT code, r²SCAN single point with electric field gradients (12 atoms, 360 k-points): 22 s on 4 vCPUs (AMD EPYC).", "Our DFT code, r²SCAN single point (12 atoms, 360 k-points): 28 s on 4 vCPUs (AMD EPYC).", "Together these used 6.0 vCPU-minutes."]}}